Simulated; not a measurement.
{"formula": "Mg2Rh2Al", "space_group": "P4/mbm", "property": "Bader charges", "method": {"name": "r²SCAN, with Bader's analysis of the density", "program": "our DFT code", "known_error": "In our tests on over 100 crystals, our DFT code's and VASP's mean charges of an element differed by 0.01 e in the median, and by about 0.3 e at most, in perchlorates, where our DFT code's match a calculation with all the electrons."}, "notes": ["A Bader charge is not an oxidation state: in a salt it's usually smaller, and in an alloy it also counts how the atoms share the space.", "Our own script averages the atoms' charges, and gives any maximum of the density on a bond between two like atoms of a non-metal or metalloid to those atoms.", "Electrons between the atoms, as in an electride, count as an atom's unless the density has a maximum there."], "structure": {"cell": {"a": 6.301, "c": 4.121}, "sites": [["Mg", "4g", 0.1639, 0.6639, 0], ["Rh", "4h", 0.3558, 0.8558, 0.5], ["Al", "2b", 0, 0, 0.5]], "relaxed_in": "r²SCAN", "starting_structure": "a calculated one from the Alexandria database"}, "values": {"mean_charges_e": {"Mg": 1.57, "Rh": -2.39, "Al": 1.65}, "mean_basin_volumes_Å3": {"Mg": 6.1, "Rh": 30.4, "Al": 9.0}}, "ground_state": {"method": "r²SCAN", "program": "our DFT code", "energy_above_hull_meV_per_atom": 94, "magnetic_order": "none"}, "run_times": {"this_property": ["Our DFT code, r²SCAN single point with Bader charges (10 atoms, 512 k-points): 71 s on 4 vCPUs (Intel Xeon)."]}}